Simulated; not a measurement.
{"formula": "Ca8B3N8", "space_group": "C2/m", "property": "band gap", "method": {"name": "HSE06, without phonons or spin–orbit coupling", "program": "dft", "known_error": "In our tests HSE06 left no gap in two magnets that are measured to have one of about 1 eV or more."}, "notes": ["The calculation keeps the crystal's symmetry, so it could miss a gap that needs orbitals or charges to order, or atoms to pair.", "The remaining notes are on the crystal's structure and ground state.", "r²SCAN can give a metal moments that are too large, or that the real one lacks, and can choose the wrong order."], "caution": "The crystal's structure or ground state is in some doubt; see the notes after the results.", "structure": {"cell": {"a": 17.008, "b": 4.892, "c": 6.853, "beta": 106.93}, "sites": [["Ca", "4i", 0.1035, 0, 0.4407], ["Ca", "4i", 0.1749, 0, 0.9818], ["Ca", "4i", 0.3016, 0, 0.6894], ["Ca", "4i", 0.4661, 0, 0.2397], ["B", "2a", 0, 0, 0], ["B", "4i", 0.3119, 0, 0.2974], ["N", "4i", 0.0204, 0, 0.822], ["N", "4i", 0.2267, 0, 0.3327], ["N", "4i", 0.3202, 0, 0.0863], ["N", "4i", 0.3892, 0, 0.4825]], "relaxed_in": "r²SCAN", "starting_structure": "a calculated one from the Alexandria database"}, "values": {"band_gap_eV": 0.0}, "ground_state": {"method": "r²SCAN", "program": "dft", "energy_above_hull_meV_per_atom": 81, "band_gap_eV": 0.0, "magnetic_order": "ferromagnetic", "kind_of_order_is_decided_in_this_method": false}, "notes_on_the_results": {"notes": ["The valence and conduction bands overlap, by at least 0.18 eV.", "It isn't counted as a half-metal in HSE06: the majority spin has a gap of 0.42 eV, but the Fermi level lies at or beyond its lower edge.", "The remaining notes are on the crystal's structure and ground state.", "The magnetic order is undecided, since no order with opposed spins was tried.", "The ground state's bands, in r²SCAN, touch or overlap only slightly, and that functional can close a real gap."]}, "run_times": {"this_property": ["HSE06 single point with band energies (19 atoms, 72 k-points, bands at 8 k-points, spin-polarised): 74 s on 16 vCPUs (AMD EPYC)."]}}